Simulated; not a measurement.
{"material": "monolayer MoSe₂ on PtTe", "family": "contacts to monolayer semiconductors", "design": {"channel": "MoSe2", "contact": "PtTe", "face": null}, "system": "monolayer MoSe₂ on PtTe", "channel": "MoSe₂", "contact": "PtTe", "contact_structure": "rhombohedral", "contact_face": "(0001)", "method": "One unstrained sheet on a slab of the contact, relaxed in r²SCAN+rVV10 by our DFT code, with 0.1 eV of Gaussian smearing, from a structure that the learned potential PET-MAD had chosen and relaxed. The free sheet's HSE06 band edges, with spin–orbit shifts from r²SCAN in VASP, are placed by the electrostatic potential at the sheet's innermost atoms. The values are the cells' weighted mean.", "check_against_measurements": {"summary": "Against published spectra of 18 monolayers on clean conductors (such as those of Bruix et al.), hole barriers were 0.20 eV off (root mean square, and 0.64 at worst), and the change from one channel to another 0.13 eV off, while three monolayer transistors' electron barriers (Xing et al. and Liu et al.) were 0.16 to 0.63 eV under the calculated ones. The change from one contact to another is much less sure: in those spectra it was 0.23 eV off, no better than predicting no change (0.20), and in devices, mostly of thicker flakes that were calculated as one sheet, it was 0.34 eV off against 0.42, a gain that rests on one laboratory's series, with only 5 of 14 large calculated changes measured at half their size or more. One more measured contact gave no result, as its relaxation didn't settle. A later comparison, with one spectrum each of MoSSe, WSSe, PtTe₂, phosphorene, arsenene and PbI₂ (such as that of Sakano et al.), was worse: their hole barriers were 0.38 eV off (0.73 for phosphorene), and a change of channel 0.41 eV, against 0.73 for predicting none. Beyond those, only the dichalcogenides of Mo and W, PtSe₂, InSe and GaSe were compared. The other properties, the metallic compounds and most of the other contacts weren't.", "properties": {"electron barrier": {"bar": "missed, with an error of 0.23 eV in a change of contact in spectra, against 0.20 for predicting no change, though it met the bar in devices and, over all the spectra, for a change of channel", "least_change_taken_as_resolved": "0.45 eV"}, "hole barrier": {"bar": "missed, with an error of 0.23 eV in a change of contact in spectra, against 0.20 for predicting no change, though it met the bar in devices and, over all the spectra, for a change of channel", "least_change_taken_as_resolved": "0.45 eV"}}, "failed": {"a barrier's change between two contacts, against spectra": "an error in a change of 0.23 eV, against a bar of 0.40 and 0.20 for predicting no change, though it beat that against devices"}}, "limits": "This is an ideal, clean and static contact to an undoped sheet, unlike a metal that is evaporated straight onto one. The free sheet's edges are moved rigidly, which leaves out the contact's screening of the gap and the mixing of their states. Barriers read from transistors can be far lower. Only pure Fe, Co and Ni have spin, and no charge density wave is looked for, though a contact's free top layer can relax into one. The sheet can shift one thin slab's work function by up to about 0.3 eV.", "definitions": "The electron barrier is the sheet's conduction edge less the Fermi level, and the hole barrier the Fermi level less its valence edge. The spacing is between the two facing planes of atoms. The work of separation parts the two without letting either relax.", "free_sheet": {"structure": "2H", "lattice_A": [3.304, 3.304], "ionisation_energy_eV": 5.622, "electron_affinity_eV": 3.817}, "values": {"electron_barrier_eV": 1.014, "hole_barrier_eV": 0.791, "work_function_of_slab_underside_eV": 4.794, "vacuum_level_change_on_adding_sheet_eV": 0.042, "rigid_work_of_separation_J_per_m2": 0.341, "spacing_between_outer_planes_A": 3.429}, "cells": [{"contact_thickness": "2 layers", "contact_strains": [0.0023, 0.0023], "area_A2": 122.88, "weight": 1, "values": {"electron_barrier_eV": 1.014, "hole_barrier_eV": 0.791, "work_function_of_slab_underside_eV": 4.794, "vacuum_level_change_on_adding_sheet_eV": 0.042, "rigid_work_of_separation_J_per_m2": 0.341, "spacing_between_outer_planes_A": 3.429}, "largest_force_eV_per_A": 0.011, "structure_from_learned_potential": {"cell_A": [[-3.304, 11.444, 0.0], [-8.259, -8.583, 0.0], [0.0, 0.0, 31.659]], "symbols": ["Mo", "Se", "Se", "Mo", "Se", "Se", "Mo", "Se", "Se", "Mo", "Se", "Se", "Mo", "Se", "Se", "Mo", "Se", "Se", "Mo", "Se", "Se", "Mo", "Se", "Se", "Mo", "Se", "Se", "Mo", "Se", "Se", "Mo", "Se", "Se", "Mo", "Se", "Se", "Mo", "Se", "Se", "Te", "Te", "Te", "Te", "Te", "Te", "Te", "Te", "Te", "Pt", "Pt", "Pt", "Pt", "Pt", "Pt", "Pt", "Pt", "Pt", "Pt", "Pt", "Pt", "Pt", "Pt", "Pt", "Pt", "Pt", "Pt", "Te", "Te", "Te", "Te", "Te", "Te", "Te", "Te", "Te", "Te", "Te", "Te", "Te", "Te", "Te", "Te", "Te", "Te", "Pt", "Pt", "Pt", "Pt", "Pt", "Pt", "Pt", "Pt", "Pt", "Pt", "Pt", "Pt", "Pt", "Pt", "Pt", "Pt", "Pt", "Pt", "Te", "Te", "Te", "Te", "Te", "Te", "Te", "Te", "Te"], "positions_A": [[-7.726, -6.482, 22.963], [-7.728, -4.582, 24.628], [-7.712, -4.566, 21.316], [-9.377, -3.626, 22.972], [-9.389, -1.724, 24.639], [-9.359, -1.717, 21.326], [-11.029, -0.765, 22.97], [-11.033, 1.143, 24.628], [-11.029, 1.142, 21.314], [-6.068, -3.623, 22.985], [-6.072, -1.724, 24.659], [-6.06, -1.703, 21.358], [-7.726, -0.768, 23.004], [-7.738, 1.148, 24.653], [-7.721, 1.128, 21.351], [-9.383, 2.097, 22.978], [-9.383, 4.011, 24.624], [-9.376, 3.997, 21.31], [-4.419, -0.755, 23.01], [-4.42, 1.158, 24.658], [-4.438, 1.148, 21.358], [-6.083, 2.102, 23.003], [-6.08, 4.021, 24.637], [-6.083, 3.993, 21.324], [-7.73, 4.962, 22.969], [-7.72, 6.866, 24.631], [-7.718, 6.879, 21.319], [-1.116, -0.754, 22.973], [-1.113, 1.151, 24.628], [-1.132, 1.157, 21.314], [-2.774, 2.108, 22.984], [-2.774, 4.015, 24.631], [-2.778, 4.009, 21.317], [-4.429, 4.964, 22.97], [-4.421, 6.869, 24.627], [-4.422, 6.871, 21.309], [-6.07, 7.828, 22.974], [-6.06, 9.728, 24.643], [-6.083, 9.75, 21.333], [-2.207, 7.645, 17.806], [-4.939, 4.782, 17.806], [-1.103, 3.813, 17.816], [-7.694, 1.938, 17.798], [-3.833, 0.944, 17.792], [0.014, 0.003, 17.817], [-6.626, -1.903, 17.79], [-6.053, 8.571, 17.804], [-8.815, 5.733, 17.816], [-9.898, 1.28, 16.573], [-4.398, 6.998, 16.558], [-8.827, -2.544, 16.571], [-7.148, 4.159, 16.572], [-3.299, 3.179, 16.571], [-7.708, -6.356, 16.575], [-6.052, 0.325, 16.576], [-2.183, -0.649, 16.573], [-4.959, -3.493, 16.574], [-2.755, 5.4, 15.073], [-5.504, 2.552, 15.084], [-1.647, 1.584, 15.085], [-8.253, -0.317, 15.084], [-4.397, -1.267, 15.086], [-3.835, 9.221, 15.076], [-7.162, -4.128, 15.085], [-6.604, 6.375, 15.075], [-9.349, 3.508, 15.085], [-2.19, 7.626, 13.831], [-4.96, 4.775, 13.83], [-1.099, 3.81, 13.835], [-7.704, 1.911, 13.84], [-3.852, 0.96, 13.84], [0.014, 0.006, 13.837], [-6.598, -1.904, 13.84], [-6.044, 8.598, 13.833], [-8.808, 5.734, 13.837], [-9.911, 1.272, 10.976], [-4.405, 6.994, 10.976], [-8.81, -2.543, 10.976], [-7.158, 4.133, 10.976], [-3.304, 3.179, 10.976], [-7.708, -6.358, 10.976], [-6.057, 0.318, 10.976], [-2.202, -0.636, 10.976], [-4.956, -3.497, 10.976], [-9.36, 3.497, 9.724], [-3.854, 9.219, 9.724], [-8.259, -0.318, 9.724], [-6.607, 6.358, 9.724], [-2.753, 5.404, 9.724], [-7.158, -4.133, 9.724], [-5.506, 2.543, 9.724], [-1.652, 1.59, 9.724], [-4.405, -1.272, 9.724], [-2.202, 7.63, 8.23], [-4.956, 4.768, 8.23], [-1.101, 3.815, 8.23], [-7.708, 1.907, 8.23], [-3.854, 0.954, 8.23], [0.0, 0.0, 8.23], [-6.607, -1.907, 8.23], [-6.057, 8.583, 8.23], [-8.81, 5.722, 8.23], [-9.911, 1.272, 7.0], [-4.405, 6.994, 7.0], [-8.81, -2.543, 7.0], [-7.158, 4.133, 7.0], [-3.304, 3.179, 7.0], [-7.708, -6.358, 7.0], [-6.057, 0.318, 7.0], [-2.202, -0.636, 7.0], [-4.956, -3.497, 7.0]]}, "structure_after_dft": {"cell_A": [[-3.304, 11.444, 0.0], [-8.259, -8.583, 0.0], [0.0, 0.0, 31.659]], "symbols": ["Mo", "Se", "Se", "Mo", "Se", "Se", "Mo", "Se", "Se", "Mo", "Se", "Se", "Mo", "Se", "Se", "Mo", "Se", "Se", "Mo", "Se", "Se", "Mo", "Se", "Se", "Mo", "Se", "Se", "Mo", "Se", "Se", "Mo", "Se", "Se", "Mo", "Se", "Se", "Mo", "Se", "Se", "Te", "Te", "Te", "Te", "Te", "Te", "Te", "Te", "Te", "Pt", "Pt", "Pt", "Pt", "Pt", "Pt", "Pt", "Pt", "Pt", "Pt", "Pt", "Pt", "Pt", "Pt", "Pt", "Pt", "Pt", "Pt", "Te", "Te", "Te", "Te", "Te", "Te", "Te", "Te", "Te", "Te", "Te", "Te", "Te", "Te", "Te", "Te", "Te", "Te", "Pt", "Pt", "Pt", "Pt", "Pt", "Pt", "Pt", "Pt", "Pt", "Pt", "Pt", "Pt", "Pt", "Pt", "Pt", "Pt", "Pt", "Pt", "Te", "Te", "Te", "Te", "Te", "Te", "Te", "Te", "Te"], "positions_A": [[-7.724, -6.48, 22.856], [-7.725, -4.582, 24.524], [-7.712, -4.564, 21.206], [-9.376, -3.626, 22.869], [-9.386, -1.726, 24.538], [-9.358, -1.716, 21.223], [-11.025, -0.764, 22.868], [-11.029, 1.144, 24.527], [-11.026, 1.142, 21.208], [-6.065, -3.619, 22.882], [-6.068, -1.723, 24.562], [-6.057, -1.7, 21.256], [-7.72, -0.767, 22.906], [-7.738, 1.148, 24.556], [-7.719, 1.127, 21.248], [-9.378, 2.097, 22.875], [-9.382, 4.013, 24.52], [-9.374, 3.999, 21.201], [-4.417, -0.751, 22.912], [-4.418, 1.162, 24.562], [-4.44, 1.15, 21.255], [-6.082, 2.102, 22.905], [-6.081, 4.025, 24.537], [-6.082, 3.994, 21.222], [-7.728, 4.966, 22.866], [-7.716, 6.869, 24.53], [-7.716, 6.882, 21.212], [-1.113, -0.753, 22.87], [-1.11, 1.155, 24.524], [-1.132, 1.156, 21.207], [-2.775, 2.108, 22.882], [-2.773, 4.017, 24.529], [-2.78, 4.009, 21.21], [-4.428, 4.965, 22.869], [-4.418, 6.871, 24.526], [-4.421, 6.873, 21.202], [-6.067, 7.832, 22.873], [-6.054, 9.732, 24.543], [-6.081, 9.752, 21.23], [-2.22, 7.637, 17.797], [-4.939, 4.783, 17.799], [-1.109, 3.813, 17.807], [-7.702, 1.935, 17.778], [-3.832, 0.943, 17.769], [0.009, -0.007, 17.81], [-6.633, -1.912, 17.768], [-6.053, 8.558, 17.793], [-8.814, 5.726, 17.809], [-9.906, 1.271, 16.567], [-4.402, 6.992, 16.54], [-8.835, -2.546, 16.562], [-7.148, 4.157, 16.566], [-3.305, 3.182, 16.562], [-7.712, -6.359, 16.583], [-6.056, 0.322, 16.571], [-2.187, -0.657, 16.568], [-4.958, -3.497, 16.567], [-2.76, 5.396, 15.074], [-5.51, 2.546, 15.091], [-1.652, 1.581, 15.1], [-8.256, -0.321, 15.091], [-4.402, -1.269, 15.094], [-3.84, 9.217, 15.08], [-7.167, -4.132, 15.1], [-6.611, 6.372, 15.08], [-9.355, 3.503, 15.102], [-2.194, 7.623, 13.843], [-4.968, 4.769, 13.844], [-1.101, 3.803, 13.853], [-7.713, 1.907, 13.852], [-3.856, 0.957, 13.85], [0.008, 0.006, 13.856], [-6.603, -1.912, 13.851], [-6.051, 8.596, 13.845], [-8.817, 5.727, 13.855], [-9.911, 1.272, 11.068], [-4.405, 6.994, 11.068], [-8.81, -2.543, 11.068], [-7.158, 4.133, 11.068], [-3.304, 3.179, 11.068], [-7.708, -6.358, 11.068], [-6.057, 0.318, 11.068], [-2.202, -0.636, 11.068], [-4.956, -3.497, 11.068], [-9.36, 3.497, 9.829], [-3.854, 9.219, 9.829], [-8.259, -0.318, 9.829], [-6.607, 6.358, 9.829], [-2.753, 5.404, 9.829], [-7.158, -4.133, 9.829], [-5.506, 2.543, 9.829], [-1.652, 1.59, 9.829], [-4.405, -1.272, 9.829], [-2.202, 7.63, 8.359], [-4.956, 4.768, 8.359], [-1.101, 3.815, 8.359], [-7.708, 1.907, 8.359], [-3.854, 0.954, 8.359], [0.0, 0.0, 8.359], [-6.607, -1.907, 8.359], [-6.057, 8.583, 8.359], [-8.81, 5.722, 8.359], [-9.911, 1.272, 7.124], [-4.405, 6.994, 7.124], [-8.81, -2.543, 7.124], [-7.158, 4.133, 7.124], [-3.304, 3.179, 7.124], [-7.708, -6.358, 7.124], [-6.057, 0.318, 7.124], [-2.202, -0.636, 7.124], [-4.956, -3.497, 7.124]]}}], "run_times": ["starting structure from the learned potential PET-MAD (111 atoms): 24 s on 16 vCPUs (Intel Xeon).", "r²SCAN+rVV10 relaxation in our DFT code (111 atoms): 975 s on 60 vCPUs (Intel Xeon).", "r²SCAN+rVV10 single point in our DFT code (111 atoms): 276 s on 60 vCPUs (AMD EPYC).", "r²SCAN+rVV10 single points on the whole and its two parts in our DFT code (111 atoms): 414 s on 60 vCPUs (AMD EPYC)."]}